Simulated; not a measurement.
{"formula": "Ba2Au3Al4Si", "space_group": "P-4m2", "property": "Bader charges", "method": {"name": "r²SCAN, with Bader's analysis of the density", "program": "our DFT code", "known_error": "In our tests on over 100 crystals, our DFT code's and VASP's mean charges of an element differed by 0.01 e in the median, and by about 0.3 e at most, in perchlorates, where our DFT code's match a calculation with all the electrons."}, "notes": ["Sites are numbered by element in the order of the structure's list, and are given only where an element's atoms differ by 0.05 e or more.", "A Bader charge is not an oxidation state: in a salt it's usually smaller, and in an alloy it also counts how the atoms share the space.", "Our own script averages the atoms' charges, and gives any maximum of the density on a bond between two like atoms of a non-metal or metalloid to those atoms.", "Electrons between the atoms, as in an electride, count as an atom's unless the density has a maximum there.", "The values leave out spin–orbit coupling."], "values": {"mean_charges_e": {"Ba": 1.24, "Au": -2.25, "Al": 1.41, "Si": -1.37}, "charges_of_unlike_sites_e": {"Au1": -1.73, "Au2": -2.51, "Al1": 1.44, "Al2": 1.43, "Al3": 1.38}, "mean_basin_volumes_Å3": {"Ba": 25.0, "Au": 33.9, "Al": 11.1, "Si": 27.5}}, "structure": {"cell": {"a": 4.574, "c": 10.7}, "sites": [["Ba", "2g", 0, 0.5, 0.2463], ["Au", "1a", 0, 0, 0], ["Au", "2g", 0, 0.5, 0.6246], ["Al", "1c", 0.5, 0.5, 0.5], ["Al", "1d", 0, 0, 0.5], ["Al", "2g", 0, 0.5, 0.8739], ["Si", "1b", 0.5, 0.5, 0]], "relaxed_in": "r²SCAN", "starting_structure": "a calculated one from the Alexandria database"}, "ground_state": {"method": "r²SCAN", "program": "our DFT code", "energy_above_hull_meV_per_atom": 59, "magnetic_order": "none"}, "run_times": {"this_property": ["Our DFT code, r²SCAN single point with Bader charges (10 atoms, 384 k-points): 28 s on 4 vCPUs (AMD EPYC)."]}}